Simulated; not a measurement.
{"formula": "Pd6CuIn5", "space_group": "Immm", "property": "Bader charges", "method": {"name": "r²SCAN, with Bader's analysis of the density", "program": "our DFT code", "known_error": "In our tests on over 100 crystals, our DFT code's and VASP's mean charges of an element differed by 0.01 e in the median, and by about 0.3 e at most, in perchlorates, where our DFT code's match a calculation with all the electrons."}, "notes": ["A Bader charge is not an oxidation state: in a salt it's usually smaller, and in an alloy it also counts how the atoms share the space.", "Our own script averages the atoms' charges, and gives any maximum of the density on a bond between two like atoms of a non-metal or metalloid to those atoms.", "Electrons between the atoms, as in an electride, count as an atom's unless the density has a maximum there."], "structure": {"cell": {"a": 4.551, "b": 6.454, "c": 13.678}, "sites": [["Pd", "4g", 0, 0.2479, 0], ["Pd", "8l", 0, 0.2533, 0.3367], ["Cu", "2b", 0, 0.5, 0.5], ["In", "2c", 0.5, 0.5, 0], ["In", "4i", 0, 0, 0.162], ["In", "4j", 0.5, 0, 0.3321]], "relaxed_in": "r²SCAN", "starting_structure": "a calculated one from the Alexandria database"}, "values": {"mean_charges_e": {"Pd": -0.57, "Cu": 0.19, "In": 0.65}, "mean_basin_volumes_Å3": {"Pd": 18.1, "Cu": 12.8, "In": 15.9}}, "ground_state": {"method": "r²SCAN", "program": "our DFT code", "energy_above_hull_meV_per_atom": 24, "magnetic_order": "none"}, "run_times": {"this_property": ["Our DFT code, r²SCAN single point with Bader charges (12 atoms, 480 k-points): 14 s on 16 vCPUs (AMD EPYC)."]}}